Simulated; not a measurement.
{"formula": "Nb2AlC", "space_group": "P6_3/mmc", "property": "relaxed structure and ground state", "method": {"name": "rev-vdW-DF2", "program": "VASP 6.6.1", "in_general": "The crystal is relaxed with density functional theory in VASP, a plane-wave PAW code, using rev-vdW-DF2, a nonlocal van der Waals functional, with spin. DFT starts from a learned potential's guess (PET-MAD or PET-OMat) where that lies near the starting structure, and from the starting structure too where the guess goes far. A few collinear magnetic orders are tried wherever a moment survives, and the relaxation keeps the starting symmetry unless such an order lowers it. All this is at 0 K, for perfectly ordered crystals, without zero-point energy, spin–orbit coupling or a Hubbard U. VASP gives the energies, forces and stresses, and our own optimiser moves the atoms and the cell, with the stress corrected for the finite cutoff."}, "values": {"volume_Å3_per_atom": 14.52, "density_g_per_cm3": 6.43, "formation_energy_eV_per_atom": -0.571, "band_gap_eV": 0.0, "magnetic_order": "none"}, "structure": {"cell": {"a": 3.108, "c": 13.888}, "sites": [["Nb", "4f", "1/3", "2/3", 0.5895], ["Al", "2c", "1/3", "2/3", 0.25], ["C", "2a", 0, 0, 0]], "relaxed_in": "rev-vdW-DF2", "starting_structure": "a calculated one from the Materials Project", "before_relaxation": {"space_group": "P6_3/mmc", "cell": {"a": 3.123, "c": 13.938}, "sites": [["Nb", "4f", "1/3", "2/3", 0.5897], ["Al", "2c", "1/3", "2/3", 0.25], ["C", "2a", 0, 0, 0]]}}, "notes_on_the_results": {"notes": ["Relaxed Nb₂AlC: space group P6_3/mmc, 8 atoms in the primitive cell, 14.52 Å³ per atom, 6.43 g/cm³", "Neighbours: Nb has 3 C at 2.18 Å, 3 Al at 2.86 Å and 9 Nb (3 at 3.07 and 6 at 3.11 Å). Al has 6 Nb at 2.86 Å and 6 Al at 3.11 Å [anticuboctahedron]. C has 6 Nb at 2.18 Å [CNb₆ octahedron].", "Formation energy: −0.571 eV per atom, from bcc Nb (space group Im-3m), fcc Al (space group Fm-3m) and graphite (space group P6_3/mmc).", "Magnetism: no moments. No lower state came from starting with parallel spins.", "Band gap (rev-vdW-DF2): none, so it is a metal. The density of states at the Fermi level, averaged over about 0.1 eV, is 0.43 per eV per atom."]}, "run_times": {"this_calculation": ["VASP, rev-vdW-DF2 single point, 4 runs (8 atoms): from 40 s (300 k-points, spin-polarised, light settings) to 2.7 min (72 k-points, spin-polarised, light settings) on 16 vCPUs, summing to 6.2 min.", "The learned potential PET-OMat, finite-difference Hessian to precondition DFT's relaxation, 2 runs (8 atoms): 10 to 12 s each on 4 vCPUs (AMD EPYC).", "VASP, rev-vdW-DF2 relaxation, 2 runs (8 atoms, 4 steps): 94 s (300 k-points) and 2.4 min (507 k-points) on 16 vCPUs.", "VASP, rev-vdW-DF2 single point with band energies (8 atoms, 507 k-points, bands at 114 k-points): 1.7 min on 16 vCPUs (AMD EPYC).", "Together these used 3.2 vCPU-hours."]}}